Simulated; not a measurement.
{"formula": "WS2", "space_group": "P-6m2", "property": "relaxed structure and formation energy", "method": {"name": "r²SCAN+rVV10", "program": "our DFT code", "known_error": "On layered crystals in our tests, it missed measured formation enthalpies by 0.08 eV per atom and volumes by 1.9% on average. Its competing phases and elements may have used any of our builds. Put on one zero, their energies agreed within 0.13 meV per atom in nine of ten, but about one magnetic run in fifty ended in another state."}, "notes": ["A learned potential took the relaxation's first steps, and DFT finished it. No distortion of lower symmetry was looked for, except any that an order of spins or orbitals brings, so the crystal may be unstable against one.", "The values with spin–orbit coupling rest on a further run, with no atom moved. All the others leave it out. In our tests on six compounds, our DFT code and VASP differed by 0.01 eV per atom on average in the coupling's effect on the formation energy.", "The hull is built from a list of measured and predicted phases of these elements, in the same method. Most of those were relaxed by a learned potential and then loosely by DFT, which in a few left the potential's cell as it was.", "In our tests the cohesive energies of 22 transition metals missed by 0.4 eV per atom on average, and a compound carries its elements' errors in proportion.", "A label such as W1 counts that element's sites, in the structure's order.", "The formation energy is relative to bcc W and orthorhombic S₈.", "The list of phases keeps few compounds that are far from stable, so others may well be bound, and the lowest mixture would then be lower.", "The gap in r²SCAN+rVV10 is typically 20 to 30% too narrow, by our tests."], "caution": "Some of these results are doubtful; see the notes after them.", "values": {"formation_energy_eV_per_atom": -0.908, "energy_above_hull_meV_per_atom": 8, "cohesive_energy_eV_per_atom": 5.76, "band_gap_eV": 1.22, "gap_is_direct": false, "least_direct_gap_eV": 1.91, "density_g_per_cm3": 7.35, "volume_Å3_per_atom": 18.67, "magnetic_order": "none", "formation_energy_with_spin_orbit_eV_per_atom": -0.884, "band_gap_with_spin_orbit_eV": 1.15, "least_direct_gap_with_spin_orbit_eV": 1.69, "dimensions_of_bonding": 2, "is_polar": false, "nearest_neighbours_Å": {"W–S": 2.41}, "neighbours": {"W1": "6 S at 2.41 Å and 6 W at 3.17 Å [WS₆ trigonal prism]", "W2": "6 S at 2.41 Å and 6 W at 3.17 Å [WS₆ trigonal prism]", "S1": "3 W at 2.41 Å", "S2": "3 W at 2.41 Å", "S3": "3 W at 2.41 Å"}, "lowest_mixture_of_other_formulas": [{"formula": "S", "share_of_atoms": 0.667}, {"formula": "W", "share_of_atoms": 0.333}], "energy_above_that_mixture_meV_per_atom": -908}, "measured": ["Measured on WS2 (P-6m2): band gap 2.38 eV (film, 1 layer, 300 K, scanning tunnelling spectroscopy).", "Measured on WS2 (P63/mmc): cohesive energy 5.78 eV per atom.", "Measured on WS2 (phase not stated): density 7.5 g/cm³ (hexagonal).", "Measured on WS2 (hexagonal, P63/mmc): density 7.6 g/cm³ (298 K).", "Measured on WS2 (P63/mmc): density 7.6 g/cm³.", "Measured on WS2 (P63/mmc): formation enthalpy -62 kcal/mol (298 K).", "Measured on WS2 (P63/mmc): formation enthalpy -259.4 kJ/mol, or -0.8962 eV/atom (thermochemical tables).", "Measured on WS2 (C7, P63/mmc): formation enthalpy -259.4 kJ/mol (298.15 K).", "Measured on WS2 (P-6m2): optical gap 1.97 eV (film, 1 layer, optical absorption edge).", "Measured on WS2 (phase not stated): smallest direct gap 2.06 eV (77 K, A exciton transition energy, exciton binding not added).", "Measured on WS2 (P63/mmc): smallest direct gap 1.97 eV (spectroscopic ellipsometry).", "Measured on WS2 (R3m): volume 17.74 Å³/atom (diffraction)."], "structure": {"cell": {"a": 3.169, "c": 19.319}, "sites": [["W", "1a", 0, 0, 0], ["W", "2h", "1/3", "2/3", 0.3233], ["S", "2g", 0, 0, 0.2424], ["S", "2g", 0, 0, 0.4042], ["S", "2h", "1/3", "2/3", 0.0809]], "relaxed_in": "r²SCAN+rVV10", "before_relaxation": {"source": "a calculated one from the Alexandria database", "space_group": "P-6m2", "cell": {"a": 3.19, "c": 21.303}, "sites": [["W", "1a", 0, 0, 0], ["W", "2h", "1/3", "2/3", 0.325], ["S", "2g", 0, 0, 0.2512], ["S", "2g", 0, 0, 0.3988], ["S", "2h", "1/3", "2/3", 0.0738]]}}, "notes_on_the_results": {"notes": ["In a separate calculation of its elastic constants at 0 K, a strain lowered the structure's energy, so it came out mechanically unstable. These values are for it undistorted.", "Through its 6 S, each W shares edges with 6 W.", "The strongest bonds, judged by their lengths, form layers, and the shortest contact between those is S–S at 3.62 Å.", "The crystal lies 8 meV per atom above another structure of this formula, a measured one (COD 9012191) in space group P6_3/mmc. That structure has a formation energy of −0.916 eV per atom and 18.1 Å³ per atom, and is listed with 6 atoms in its primitive cell. On its own mesh of k-points, that structure's gap is 1.1 eV in r²SCAN+rVV10.", "No moments survive from a start with parallel spins.", "The band gap is indirect, from A to a point near k = (0.17, 0.17, 0). The least direct gap lies at H. Here k is in the reciprocal axes of the conventional cell."]}, "run_times": {"relaxation_and_ground_state": ["The learned potential PET-MAD, first guess at the structure, which DFT may not use (9 atoms): 11 s on 4 vCPUs (Intel Xeon).", "Our DFT code, r²SCAN+rVV10 single point, 2 runs (9 atoms): 3 s (36 k-points) and 13 s (98 k-points, spin-polarised) on 4 vCPUs (AMD EPYC).", "Our DFT code, r²SCAN+rVV10 relaxation (9 atoms, 98 k-points, 7 steps): 15 s on 4 vCPUs (AMD EPYC).", "Our DFT code, r²SCAN+rVV10 relaxation (9 atoms, 288 k-points, 2 steps): 6 s on 16 vCPUs (AMD EPYC).", "Our DFT code, r²SCAN+rVV10 single point with band energies, 3 runs (9 atoms, 98 k-points): from 8 s (bands at 27 k-points) to 11 s (bands at 67 k-points) on 4 vCPUs (AMD EPYC), summing to 28 s.", "Our DFT code, r²SCAN+rVV10+SOC single point with band energies (9 atoms, 36 k-points, bands at 11 k-points): 15 s on 4 vCPUs (AMD EPYC).", "Together these used 7.3 vCPU-minutes."]}}